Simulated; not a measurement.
{"material": "amorphous SiO₂/largely crystalline HfO₂ with an oxide layer of 75% Pm and 25% W", "family": "dipole layers between amorphous silica and largely crystalline hafnia", "design": {"dopant": "W", "codopant": "Pm", "share": 75}, "added_cations_1e14_per_cm2": {"Pm": 5.44, "W": 1.81}, "method": "Learned potentials made this structure. NEP89 quenched the two films, and PET-MAD relaxed them, and then, with every mass set to 25 u, melted the middle of the stack at 5000 K, held it at 3200 K for 4.5 ps, cooled it to 1400 K in 9 ps and then to 100 K, and relaxed it. r²SCAN in our DFT code at 500 eV (PAW, Γ point, dipole correction) then relaxed it for up to 12 steps, towards 0.12 eV/Å. Atoms tagged 0 stayed where the potentials put them, and those tagged 2 moved as one body. The undoped stacks' and crystalline oxides' values were calculated beforehand in our DFT code, with the same PAW files. A threshold shift is the vacuum step of a blank, which is the same stack with a layer of HfO₂, less this stack's. The learned potential is poor for open 4f shells, so it melted La in place of Pm, and only the DFT relaxation tells the two apart. There Pm is trivalent, with its 4f electrons held in the core, so their levels are left out of the gap.", "check_against_measurements": "This method missed its check: for six elements, differences between mean shifts were 0.32 V off, where 0.25 was allowed and predicting no change gives 0.44. That supports a large change's direction, and not its size. The other quantities are unchecked. No measured shift was compared for Pm. No measured shift was compared for W.", "limits": "There is no silicon channel, gate metal or fixed charge, and the layer was put at the interface by hand. The potentials have no explicit long-range electrostatics. PET-MAD's energies favour large dipoles more than r²SCAN's do, so it probably exaggerates differences between layers. The slab's free faces can set its gap. The melt's height is fixed by an assumed volume for each oxide, which the added thickness mostly repeats.", "note": "This is one small glass. Its step scatters from glass to glass by 0.6 to 1.2 V, depending on the layer, so only the mean of many is a prediction. A state's shares are as our DFT code divides it among the atoms, and another division would give other shares.", "caution": "Some of these results are doubtful; see the notes after them.", "zero_of_the_shifts": "The blank only adds HfO₂ to HfO₂, which should shift nothing, yet its vacuum step lies 0.26 ± 0.05 V from that of the stack with no layer, for an unknown cause. So the zero of these shifts is unsure by about that much, and those from the blank were mostly more negative than the measured ones.", "threshold_shift_of_all_cells_V": {"mean": -0.418, "standard_error": 0.075, "cells": 128, "mean_from_the_stack_with_no_layer": -0.153}, "r2SCAN": {"vacuum_step_hafnia_less_silica_eV": -1.642, "slab_gap_eV": 3.694, "highest_filled_state_shares": {"O": 0.95, "Si": 0.04, "Hf": 0.0, "Pm": 0.01, "W": 0.0}, "lowest_empty_state_shares": {"O": 0.39, "Si": 0.0, "Hf": 0.04, "Pm": 0.04, "W": 0.52}, "threshold_shift_V": 0.666, "largest_force_left_eV_per_angstrom": 0.104, "dopants": {"Pm": {"effective_coordination_number": 5.58, "oxygen_bond_angstrom": 2.373, "share_of_its_oxygens_on_Si": 0.43, "share_of_its_oxygens_on_Hf": 0.5}, "W": {"effective_coordination_number": 4.63, "oxygen_bond_angstrom": 1.831, "share_of_its_oxygens_on_Si": 0.2, "share_of_its_oxygens_on_Hf": 0.3}}, "Si_O_Si_bridges": 41, "oxygens_on_one_Si": 14, "O_O_bonds": 0}, "structure_from_the_learned_potentials": {"cell_angstrom": [10.5, 10.5, 30.0], "elements": "O O O O O O Si O Si Si Si O O O O O Si Si Si O O O O O O Si Si Si O O O Si O O O O Si O O O O Si O O O O Si Si O O Si Si O O Si O O O O O Si Si Si Si O O O Si O O O Si O O Hf O O Hf O Hf O O O Hf O Hf O O O O Hf O Hf Hf Hf Hf O O O O O O Hf O O O Hf O Hf O O O O Hf O O Hf Hf O O O Hf O O Hf O Hf O O O Hf Hf O O O Hf Hf O O O O Hf O O Pm W O O O O O O O O W Pm Pm O Pm O O O O Pm O Pm O", "tags": "10111001101101000101001001100010000101111001000010001111001111100101010121112212222122111221211121121122211112112222121221122112211122122111222111111111111111111111111", "positions_angstrom": [[7.863, 2.684, 9.986], [5.072, 6.774, 6.638], [4.389, 7.17, 9.999], [7.71, 4.805, 11.653], [5.858, 8.552, 16.96], [7.881, 7.636, 6.3], [1.552, 8.604, 6.643], [5.584, 9.377, 10.54], [3.22, 6.048, 9.781], [4.148, 9.952, 6.476], [8.019, 3.237, 11.472], [3.382, 4.57, 13.716], [2.979, 3.093, 6.545], [0.286, 2.446, 14.19], [3.766, 5.393, 8.368], [9.77, 1.144, 8.732], [4.413, 2.364, 6.776], [3.841, 5.68, 12.622], [8.202, 1.289, 9.136], [3.284, 5.133, 11.173], [1.189, 4.68, 8.127], [5.832, 3.13, 6.468], [1.24, 1.397, 11.981], [2.469, 7.542, 7.508], [9.342, 5.638, 5.579], [8.569, 6.37, 14.924], [1.957, 0.119, 11.233], [9.357, 4.074, 6.026], [6.7, 7.83, 8.492], [0.802, 9.751, 7.506], [1.617, 6.425, 9.792], [0.252, 5.694, 8.988], [4.373, 0.968, 5.928], [9.897, 6.681, 7.987], [2.63, 5.498, 6.044], [6.882, 7.259, 11.069], [3.447, 0.871, 8.93], [7.045, 2.49, 12.564], [0.872, 10.002, 10.175], [5.633, 9.001, 14.238], [9.686, 5.189, 14.534], [7.42, 2.819, 6.748], [1.883, 1.278, 8.746], [9.425, 0.456, 13.046], [0.444, 3.66, 5.938], [4.423, 2.023, 8.365], [1.805, 4.212, 6.67], [0.62, 0.262, 8.746], [3.045, 7.04, 12.963], [3.784, 10.035, 8.068], [9.432, 7.019, 6.447], [6.34, 7.835, 6.914], [1.319, 8.48, 14.468], [9.963, 5.092, 10.215], [5.848, 7.939, 9.932], [0.505, 7.364, 12.32], [8.34, 2.939, 5.34], [7.462, 1.465, 7.682], [2.283, 9.464, 12.298], [3.378, 0.592, 10.554], [4.088, 4.005, 15.093], [6.942, 6.112, 12.213], [1.773, 8.085, 12.967], [3.541, 6.37, 7.093], [8.438, 3.956, 7.424], [7.863, 0.131, 10.16], [2.795, 9.296, 5.77], [6.77, 2.407, 14.218], [5.598, 9.187, 6.35], [9.57, 2.956, 11.981], [0.24, 7.899, 5.904], [10.358, 1.738, 12.77], [7.926, 3.066, 22.642], [6.458, 0.837, 14.267], [2.614, 6.473, 20.42], [7.765, 10.121, 16.14], [7.925, 10.067, 22.642], [4.087, 1.312, 23.139], [1.335, 4.864, 20.845], [1.422, 6.561, 24.234], [7.969, 1.314, 24.599], [10.454, 6.563, 22.84], [10.453, 3.063, 22.842], [7.689, 3.083, 20.471], [2.716, 4.812, 24.61], [1.422, 3.061, 24.234], [4.039, 8.244, 20.783], [0.335, 8.399, 17.285], [9.174, 1.354, 20.886], [7.969, 4.814, 24.597], [6.676, 3.061, 24.229], [4.764, 0.538, 16.398], [9.339, 4.812, 23.126], [2.686, 3.243, 20.56], [9.894, 3.402, 15.709], [7.876, 10.185, 20.526], [0.276, 1.312, 24.655], [9.151, 4.745, 21.018], [3.812, 2.813, 18.869], [5.529, 1.311, 24.66], [6.68, 4.815, 20.316], [6.576, 1.37, 20.995], [1.422, 10.061, 24.235], [0.275, 4.813, 24.656], [2.675, 6.565, 22.653], [4.019, 6.3, 18.692], [2.486, 5.218, 17.15], [1.496, 8.162, 20.523], [5.197, 1.259, 19.548], [10.452, 10.061, 22.843], [10.294, 1.643, 16.847], [6.46, 2.654, 18.798], [5.2, 10.062, 22.847], [6.676, 6.561, 24.228], [2.716, 1.315, 24.611], [5.529, 8.311, 24.66], [4.874, 8.314, 18.825], [9.339, 1.312, 23.127], [0.537, 4.375, 17.063], [2.674, 3.066, 22.651], [7.926, 6.566, 22.642], [7.924, 6.42, 20.531], [9.141, 6.259, 18.941], [2.717, 8.314, 24.608], [4.088, 8.311, 23.137], [6.222, 9.869, 19.425], [10.488, 4.728, 19.293], [5.529, 4.812, 24.66], [7.968, 8.313, 24.596], [1.241, 0.348, 19.323], [2.471, 9.834, 20.51], [10.078, 1.401, 18.905], [0.275, 8.31, 24.656], [5.2, 3.062, 22.847], [8.631, 8.342, 20.95], [6.676, 10.06, 24.229], [9.34, 8.312, 23.126], [3.218, 8.403, 17.432], [9.045, 3.218, 18.904], [6.602, 7.183, 19.123], [5.2, 6.561, 22.845], [4.087, 4.811, 23.138], [2.674, 10.068, 22.652], [3.86, 4.807, 21.019], [2.57, 1.391, 17.343], [5.987, 9.917, 15.703], [1.126, 2.895, 19.257], [2.046, 6.559, 15.853], [7.738, 6.623, 13.504], [5.424, 3.208, 14.666], [1.524, 6.017, 18.699], [2.872, 3.32, 15.943], [3.691, 1.362, 21.031], [8.902, 10.268, 18.786], [1.815, 8.377, 16.362], [6.959, 10.065, 12.109], [8.333, 8.069, 17.584], [7.732, 5.91, 16.252], [0.425, 5.198, 12.213], [1.774, 10.221, 16.01], [8.024, 2.86, 15.123], [4.454, 5.135, 16.211], [5.43, 5.758, 12.651], [6.033, 4.92, 18.021], [3.808, 10.252, 18.972], [9.916, 10.2, 15.204], [9.105, 7.868, 15.274]]}, "structure_after_r2SCAN": {"cell_angstrom": [10.5, 10.5, 30.0], "elements": "O O O O O O Si O Si Si Si O O O O O Si Si Si O O O O O O Si Si Si O O O Si O O O O Si O O O O Si O O O O Si Si O O Si Si O O Si O O O O O Si Si Si Si O O O Si O O O Si O O Hf O O Hf O Hf O O O Hf O Hf O O O O Hf O Hf Hf Hf Hf O O O O O O Hf O O O Hf O Hf O O O O Hf O O Hf Hf O O O Hf O O Hf O Hf O O O Hf Hf O O O Hf Hf O O O O Hf O O Pm W O O O O O O O O W Pm Pm O Pm O O O O Pm O Pm O", "tags": "10111001101101000101001001100010000101111001000010001111001111100101010121112212222122111221211121121122211112112222121221122112211122122111222111111111111111111111111", "positions_angstrom": [[7.862, 2.713, 9.893], [5.072, 6.774, 6.638], [4.386, 7.146, 10.015], [7.797, 4.704, 11.676], [6.094, 8.269, 16.688], [7.881, 7.636, 6.3], [1.552, 8.604, 6.643], [5.65, 9.306, 10.601], [3.2, 6.044, 9.765], [4.148, 9.952, 6.476], [8.101, 3.154, 11.396], [3.429, 4.356, 13.579], [2.979, 3.093, 6.545], [0.418, 2.539, 14.012], [3.766, 5.393, 8.368], [9.77, 1.144, 8.732], [4.413, 2.364, 6.776], [3.844, 5.514, 12.522], [8.202, 1.289, 9.136], [3.244, 5.025, 11.077], [1.189, 4.68, 8.127], [5.832, 3.13, 6.468], [1.34, 1.256, 11.977], [2.469, 7.542, 7.508], [9.342, 5.638, 5.579], [8.632, 6.18, 14.818], [2.005, -0.015, 11.191], [9.357, 4.074, 6.026], [6.7, 7.83, 8.492], [0.802, 9.751, 7.506], [1.618, 6.457, 9.745], [0.252, 5.694, 8.988], [4.373, 0.968, 5.928], [9.897, 6.681, 7.987], [2.63, 5.498, 6.044], [6.921, 7.145, 11.028], [3.447, 0.871, 8.93], [7.172, 2.311, 12.436], [0.874, 9.952, 10.14], [5.835, 8.824, 14.026], [9.733, 5.033, 14.339], [7.42, 2.819, 6.748], [1.883, 1.278, 8.746], [9.566, 0.37, 13.108], [0.444, 3.66, 5.938], [4.423, 2.023, 8.365], [1.805, 4.212, 6.67], [0.62, 0.262, 8.746], [3.044, 6.862, 12.896], [3.784, 10.035, 8.068], [9.432, 7.019, 6.447], [6.34, 7.835, 6.914], [1.333, 8.332, 14.353], [9.999, 5.04, 10.209], [5.862, 7.884, 9.95], [0.487, 7.18, 12.247], [8.34, 2.939, 5.34], [7.462, 1.465, 7.682], [2.318, 9.26, 12.174], [3.405, 0.511, 10.524], [4.205, 3.731, 14.887], [6.956, 5.995, 12.17], [1.769, 7.898, 12.85], [3.541, 6.37, 7.093], [8.438, 3.956, 7.424], [7.904, 0.144, 10.173], [2.795, 9.296, 5.77], [6.901, 2.207, 14.067], [5.598, 9.187, 6.35], [9.658, 2.799, 11.829], [0.24, 7.899, 5.904], [10.46, 1.654, 12.718], [8.247, 2.812, 22.312], [6.672, 0.623, 14.106], [2.917, 6.232, 20.125], [7.985, 9.914, 15.967], [8.246, 9.813, 22.312], [4.408, 1.059, 22.809], [1.65, 4.604, 20.528], [1.743, 6.308, 23.904], [8.29, 1.061, 24.269], [10.775, 6.31, 22.51], [10.774, 2.809, 22.512], [7.985, 2.854, 20.117], [3.038, 4.558, 24.28], [1.743, 2.808, 23.904], [4.348, 8.01, 20.495], [0.47, 8.203, 17.097], [9.498, 1.12, 20.555], [8.29, 4.56, 24.267], [6.998, 2.807, 23.899], [5.038, 0.338, 16.271], [9.66, 4.559, 22.796], [3.01, 2.992, 20.227], [9.977, 3.237, 15.602], [8.193, 9.945, 20.205], [0.597, 1.058, 24.325], [9.451, 4.49, 20.69], [4.138, 2.544, 18.559], [5.851, 1.057, 24.33], [6.975, 4.569, 20.007], [6.894, 1.13, 20.632], [1.744, 9.807, 23.905], [0.596, 4.559, 24.326], [2.997, 6.312, 22.323], [4.317, 6.047, 18.42], [2.689, 5.011, 16.87], [1.816, 7.936, 20.235], [5.531, 1.013, 19.177], [10.773, 9.808, 22.513], [10.51, 1.402, 16.537], [6.762, 2.457, 18.452], [5.521, 9.808, 22.517], [6.997, 6.307, 23.898], [3.038, 1.061, 24.281], [5.85, 8.057, 24.33], [5.149, 8.061, 18.535], [9.66, 1.058, 22.797], [0.714, 4.246, 16.802], [2.995, 2.813, 22.321], [8.248, 6.312, 22.312], [8.219, 6.172, 20.21], [9.447, 6.059, 18.646], [3.038, 8.06, 24.278], [4.41, 8.058, 22.807], [6.561, 9.592, 19.088], [10.775, 4.514, 18.986], [5.85, 4.558, 24.33], [8.29, 8.06, 24.266], [1.576, 0.15, 19.018], [2.792, 9.601, 20.199], [10.385, 1.162, 18.602], [0.596, 8.057, 24.326], [5.521, 2.808, 22.517], [8.916, 8.097, 20.613], [6.997, 9.807, 23.899], [9.661, 8.058, 22.796], [3.378, 8.122, 17.297], [9.354, 2.985, 18.549], [6.874, 6.906, 18.825], [5.522, 6.307, 22.515], [4.408, 4.558, 22.808], [2.995, 9.814, 22.322], [4.174, 4.546, 20.694], [2.86, 1.157, 17.142], [6.221, 9.703, 15.509], [1.458, 2.675, 18.87], [2.239, 6.384, 15.606], [7.687, 6.493, 13.501], [5.482, 2.904, 14.403], [1.8, 5.829, 18.426], [3.025, 3.041, 15.772], [4.033, 1.108, 20.701], [9.226, 10.02, 18.472], [1.977, 8.165, 16.214], [7.115, 9.919, 12.069], [8.539, 7.861, 17.396], [7.872, 5.655, 16.17], [0.399, 5.025, 12.208], [2.01, 9.997, 15.87], [8.089, 2.73, 15.007], [4.645, 4.857, 15.98], [5.434, 5.598, 12.519], [6.231, 4.732, 17.776], [4.117, 10.007, 18.663], [10.134, 9.954, 15.119], [9.203, 7.653, 15.188]]}, "notes_on_the_results": {"known_limit": "Where our DFT code holds a lanthanide's 4f shell in the core, it uses pslibrary's PAW files with an added f projector. That projector was set by agreement with VASP, so a repeat in VASP isn't wholly independent. "}, "run_times": ["melt and quench of 2 cells with the learned potential PET-MAD, 64 runs (167 atoms): 3,200 to 5,192 s each on 4 vCPUs (AMD EPYC, Intel Xeon).", "r²SCAN relaxation in our DFT code, 128 runs (167 atoms): 168 to 844 s each on 16 vCPUs (AMD EPYC, Intel Xeon).", "HSE06 single point in our DFT code, 4 runs (167 atoms): 476 to 1,114 s each on 16 vCPUs (AMD EPYC, Intel Xeon)."]}